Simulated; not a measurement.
{"property": "capture of carriers at a defect's level", "host": "wurtzite AlN", "formula": "AlN", "space_group": "P6_3mc", "defect": "C on a site of N next to Zn on a site of Al", "symbol": "C_N–Zn_Al", "level": "(+3/+2)", "series": ["Capture at the levels of C_N–Zn_Al in wurtzite AlN", "Capture at the (+3/+2) level of C_N in wurtzite AlN, alone and with a neighbouring defect", "Capture at the (+3/+2) level of Zn_Al in wurtzite AlN, alone and with a neighbouring defect"], "method": "Every value is calculated by DFT, and not measured, in our plane-wave PAW DFT code. Each is under its method's name: the screened hybrid HSE06; DD-r²SCAN, which is r²SCAN with a share of 1/ε∞ = 0.236 of unscreened exact exchange; the middle-range hybrid HISS; or plain r²SCAN, whose gap is too narrow. The cell has 160 sites, on r²SCAN's lattice, with one mean-value k-point and smooth cutoffs centred on 480 eV (HSE06 and HISS) and 510 eV (DD-r²SCAN and r²SCAN). Each charge's start came from a search of many sites, shapes and spins in r²SCAN and HSE06, on an earlier build. HSE06 relaxed those starts. To find two states that a downhill path joins, one charge's structure is then given the other charge and relaxed. Each method relaxed both states at those spins, and followed each along the line through the minima, with closed shells kept unpolarised. Lower electronic states were searched for at both minima's structures, and not at the other points. The points take a looser SCF tolerance than the default, which moved a test's energy by under 0.2 meV. Where the carrier leaves its orbital on the defect, the difference of the two curves is extended as a straight line. Levels have Kumagai and Oba's correction (Phys. Rev. B 89, 195205), and count from that method's own band edges. The ions beyond the cell are added, as a second vibration that a point charge displaces, to the relaxation energies, Huang–Rhys factors, light, barriers and cross-sections. Cross-sections follow Alkauskas, Yan and Van de Walle (Phys. Rev. B 90, 075202), on each method's anharmonic curves. All take HSE06's electron–phonon coupling with the bands within 26 meV of the edge, uncorrected for the cell's charge, and a point charge's Sommerfeld factor at HSE06's harmonic mean mass. That analysis is by our own code. There is no spin–orbit coupling, dispersion term, vibrational entropy or narrowing of the gap by vibrations.", "lab_check": {"result": "This kind missed most of the marks that were set before it was compared with measurements. Only its levels passed. The figures are HSE06's, mostly for Si, Ge and GaN, and no gate oxide or silicon nitride was checked.", "levels": "Passed in HSE06 and DD-r²SCAN, and missed in the other two. 55 of 57 were found, and missed by 0.13 eV on average (10% of the gap), and by up to 0.67. DD-r²SCAN's missed by 0.13, HISS's by 0.18 and r²SCAN's by 0.28. Differences within a host missed by 0.14 eV, which is 90% of their mean size, though those over 0.2 eV had the right sign in 93% of pairs. The only three in oxides (Ga₂O₃ and ZnO) were all about 0.4 eV too shallow (34 to 71% of their depth). HSE06's gaps of GaN and AlN are 8% too narrow, and the other hybrids' 5 to 16% too wide. Oxides' gaps may be further off.", "relaxation_energies": "Missed. 20 were too large by 0.17 eV on average (53% of the measured mean), as an offset and not a factor, and the other hybrids' were larger still. In GaN about 0.07 eV of that comes from how the measured ones are defined. Changes within a host were good to 28%, and those over 0.1 eV had the right sign in 96% of pairs. Ten phonon energies were 37% too low, largely as they leave out the ions beyond the cell.", "light": "Missed. All 16 energies were too low, by 0.45 eV on average (17%; DD-r²SCAN's missed by 12% and HISS's by 11%) and by up to 1.3 in ZnO, though changes over 0.2 eV within a host all had the right sign. Ten widths in GaN were within 11% on average, but their order was unreliable.", "cross_sections": "Missed badly. 30 of 44 got a value. The 16 that release under three times their relaxation energy were off by a median factor of 10, and by up to 10⁵. The other 14 were off by a median factor of about 6,000, and by up to 10¹⁰ or more, nearly all too low, as were all 7 at attractive centres.", "barriers": "Missed. The cross-sections' own had a value for only 11, which missed by 0.02 eV on average, or as much as their size. Of the 16 classical barriers on the curves, 8 were under 0.1 eV, and the rest were 0.12 to 2.3 eV. So a high barrier or a small cross-section here doesn't show that the real capture is slow."}, "known_error": "A random sample, of 69 levels of 25 defects, was repeated in HSE06 in a cell about twice as large, at one k-point. In gaps over 2 eV the levels moved by 0.3% of the gap on average, the relaxation energies by 1.5% of their mean and the barriers by 5% of theirs. In narrower gaps those were 1.3%, 7% and 27%, the last mostly in a few cases. Cross-sections typically moved under twofold, but at worst by over 10⁵ (in Ge). By the later, fuller set of those repeats, about one in nine distances between the minima, and one in seven Huang–Rhys factors, moved by 10% or more. Searching 26 crossings in all coordinates changed their barriers by about 20% of their mean, and lowered 5 by over 0.1 eV. In a small cell, VASP's HSE06 repeated 172 sums of the two relaxation energies to 0.3% of their mean in the wider gaps, and to 0.5% in the narrower. In one more it ended in another electronic state, and was 55% higher. A barrier that rests on an extended curve is rough. Searching 61 defects again, with three times the random moves, found a lower state at 7 of their 183 stable charges (4%).", "definitions": "Q is the mass-weighted distance along the straight line from the higher charge's minimum (x = 0) to the lower's (x = 1). A charge's relaxation energy is its energy at the other's structure above its own minimum. Its phonon energy is from the cell's curvature along Q about that minimum, and its Huang–Rhys factor counts the phonons in its relaxation. A barrier on the curves is the least classical energy at which the two states meet, with the carrier at its band's edge. Tunnelling or a crossing off the line can make a real activation energy far lower, and a repulsive centre's field adds to it. Marcus's is (released − λ)²/4λ, for the mean relaxation energy λ, where the two are within twofold. A capture is inverted if it releases more than the final charge's relaxation energy. Light's energies are vertical ones, between the level and that band's edge. They're given where they lie in the gap and both charges keep the carrier on the defect, and don't show that it glows. A width is at half height, for a Gaussian. It takes one vibration along the line for all those in the cell, and so is narrower than they would give wherever soft and stiff ones both take part. A cross-section is for direct capture by many phonons alone, into one final structure, and is the coefficient over √(3kT/m), with the density-of-states mass. It leaves out capture through excited or hydrogen-like states, other vibrations, Auger capture and light, so a real one can be far larger. The carrier is taken to be in its band, though many oxides trap holes by themselves. A host's atom between the sites, with an empty site beside it, has sometimes just swung aside by about 1 Å, with its bonds whole. A small v is a vacancy.", "notes_with_values_in_HSE06_unless_they_name_another_method": ["Some of these results are doubtful; see the notes after them."], "band_gap_eV": {"HSE06": 5.59, "DD-r²SCAN": 6.65, "HISS": 6.62, "r²SCAN": 4.91}, "level_above_valence_band_eV": {"HSE06": 1.3, "DD-r²SCAN": 1.81, "HISS": 1.71, "r²SCAN": 0.78}, "distance_between_the_minima_u½Å": {"HSE06": 2.38, "DD-r²SCAN": 2.42, "HISS": 2.49, "r²SCAN": 2.26}, "longest_move_of_an_atom_Å": {"HSE06": 0.31, "DD-r²SCAN": 0.32, "HISS": 0.33, "r²SCAN": 0.28}, "part_of_each_relaxation_energy_from_ions_beyond_the_cell_eV": 0.2, "states": [{"charge": 3, "net_spin_μB": 1, "structure_in_HSE06": "One C lies 0.73 Å from a 4-fold site of Al, with 2 N at 1.34 to 1.36 Å and 1 Zn at 1.95 Å. One Zn lies between the sites, with 1 C at 1.95 Å, 2 N at 2.04 to 2.33 Å and 2 Al at 2.52 to 2.60 Å. A 4-fold site of N is empty, 2.29 Å from the C and 1.17 Å from the Zn. Those two atoms are 1.95 Å apart. Of the host's other atoms, these have drawn together: Al–N from 3.08 to 2.22 Å.", "relaxation_energy_eV": {"HSE06": 0.8, "DD-r²SCAN": 0.85, "HISS": 0.88, "r²SCAN": 0.75}, "phonon_energy_meV": {"HSE06": 31, "DD-r²SCAN": 32, "HISS": 32, "r²SCAN": 30}, "Huang_Rhys_factor": {"HSE06": 21.0, "DD-r²SCAN": 22.0, "HISS": 23.0, "r²SCAN": 20.0}}, {"charge": 2, "net_spin_μB": 0, "structure_in_HSE06": "One C lies 0.76 Å from a 4-fold site of Al, with 2 N at 1.38 to 1.39 Å and 1 Zn at 1.87 Å. One Zn lies between the sites, with 1 C at 1.87 Å, 2 N at 2.08 to 2.46 Å and 2 Al at 2.43 to 2.44 Å. A 4-fold site of N is empty, 2.29 Å from the C and 1.08 Å from the Zn. Those two atoms are 1.87 Å apart.", "relaxation_energy_eV": {"HSE06": 0.82, "DD-r²SCAN": 0.87, "HISS": 0.89, "r²SCAN": 0.8}, "phonon_energy_meV": {"HSE06": 32, "DD-r²SCAN": 33, "HISS": 33, "r²SCAN": 33}, "Huang_Rhys_factor": {"HSE06": 21.0, "DD-r²SCAN": 22.0, "HISS": 23.0, "r²SCAN": 20.0}}], "electron_capture": {"reaction": "C_N–Zn_Al(+3) + e⁻ → C_N–Zn_Al(+2)", "centre": "attractive", "energy_released_eV": {"HSE06": 4.29, "DD-r²SCAN": 4.84, "HISS": 4.91, "r²SCAN": 4.13}, "barrier_on_the_curves_eV": {"HSE06": "over 2.5", "DD-r²SCAN": "over 2.5", "HISS": "over 2.5", "r²SCAN": "over 2.5"}, "Marcus's_barrier_eV": {"HSE06": "over 2.5", "DD-r²SCAN": "over 2.5", "HISS": "over 2.5", "r²SCAN": "over 2.5"}, "emitted_light_eV": {"HSE06": 3.47, "DD-r²SCAN": 3.97, "HISS": 4.02, "r²SCAN": 3.33}, "its_width_at_0_K_eV": {"HSE06": 0.47, "DD-r²SCAN": 0.48, "HISS": 0.48, "r²SCAN": 0.47}, "absorbed_light_that_frees_the_carrier_eV": {"HSE06": 5.09, "DD-r²SCAN": 5.69, "HISS": 5.79, "r²SCAN": 4.88}, "doubts_on_the_cross_section": "In HSE06 the capture releases over three times its relaxation energy, where one vibration gives far too little, and other routes usually take over. An attractive centre often captures much faster through its hydrogen-like states.", "direct_multiphonon_cross_section_at_300_K_cm²": {"HSE06": "under 1e-24", "DD-r²SCAN": "under 1e-24", "HISS": "under 1e-24", "r²SCAN": "under 1e-24"}, "in_HSE06": {"coupling_eV_per_u½Å": 0.03, "coupling_taken_at": "C_N–Zn_Al(+2)", "Sommerfeld_factor_at_300_K": 33.0}}, "hole_capture": {"reaction": "C_N–Zn_Al(+2) + h⁺ → C_N–Zn_Al(+3)", "centre": "repulsive", "energy_released_eV": {"HSE06": 1.3, "DD-r²SCAN": 1.81, "HISS": 1.71, "r²SCAN": 0.78}, "barrier_on_the_curves_eV": {"HSE06": 0.09, "r²SCAN": 0.0}, "Marcus's_barrier_eV": {"HSE06": 0.08, "DD-r²SCAN": 0.26, "HISS": 0.19, "r²SCAN": 0.0}, "emitted_light_eV": {"HSE06": 0.5, "DD-r²SCAN": 0.96, "HISS": 0.83}, "its_width_at_0_K_eV": {"DD-r²SCAN": 0.48, "HISS": 0.48}, "absorbed_light_that_frees_the_carrier_eV": {"HSE06": 2.12, "DD-r²SCAN": 2.68, "HISS": 2.6, "r²SCAN": 1.57}, "doubts_on_the_cross_section": "With the coupling at C_N–Zn_Al(+2) instead, HSE06 gives 7.9e-24 cm². A point charge overstates the repulsion of so heavy or weakly screened a carrier.", "direct_multiphonon_cross_section_at_300_K_cm²": {"HSE06": 1.3e-22, "DD-r²SCAN": 1.7e-24, "HISS": 8.3e-24, "r²SCAN": 9e-22}, "its_range_among_the_hybrids_in_decades": 1.9, "in_HSE06": {"coupling_eV_per_u½Å": 0.0036, "coupling_taken_at": "C_N–Zn_Al(+3)", "Sommerfeld_factor_at_300_K": 4.3e-06, "coefficient_at_300_K_cm³_per_s": 1.2e-15, "cross_section_cm²": {"150 K": 2.2e-24, "450 K": 1.1e-21}, "its_activation_energy_near_300_K_eV": 0.14}}, "agreement_between_methods": {"the_level_lies": {"in the gap's lower half": "HSE06, DD-r²SCAN, HISS and r²SCAN"}, "the_lower_barrier_on_the_curves_is": {"the hole's": "HSE06, DD-r²SCAN, HISS and r²SCAN"}, "the_electron's_capture_is": {"inverted": "HSE06, DD-r²SCAN, HISS and r²SCAN"}, "the_hole's_capture_is": {"inverted": "HSE06, DD-r²SCAN, HISS and r²SCAN"}, "range_of_λ_among_the_hybrids_as_percent_of_its_mean": 9}, "atoms_in_HSE06": {"orbital_that_takes_the_carrier": "By Löwdin's projections at x = 0.5 and one k-point, which can make like atoms differ, it has 31% on C1 (mostly p), 11% on Al2 (mostly p), 8% on N2 (mostly p), 7% on Zn1 (mostly p) and 6% on N1 (mostly p), and 2% on the half of the atoms that is furthest from the defect.", "bonds_and_near_distances_that_change_most_Å_from_+3_to_+2": ["Al3–N5 2.218 → 2.629", "Al3–Zn1 2.600 → 2.431", "Al3–Al4 2.637 → 2.799", "N4–Zn1 2.330 → 2.462", "C1–Zn1 1.951 → 1.867", "Al5–N5 2.031 → 1.949"], "columns": "atom | place at x = 0, in Å from the defect's middle | move to x = 1, in Å | moments at x = 0 and 1, in μB | Bader charges likewise", "nearest_atoms": ["C1 | 0.55 0.98 0.77 | 0.04 -0.01 0.00 | 0.25 0.00 | 0.85 0.61", "Zn1 | -0.54 0.01 -0.53 | 0.05 -0.04 0.14 | 0.16 0.00 | 0.09 -0.23", "N1 | 0.22 0.92 2.07 | 0.02 0.05 0.04 | 0.07 0.00 | -1.85 -1.91", "N2 | 1.46 1.67 0.04 | 0.05 0.06 0.03 | 0.09 0.00 | -1.84 -1.91", "Al1 | 1.60 -1.93 0.35 | -0.03 0.02 -0.02 | 0.02 0.00 | 2.35 2.37", "N3 | -1.68 1.69 -0.34 | -0.01 -0.02 0.01 | 0.04 0.00 | -2.22 -2.24", "Al2 | -1.73 -2.01 0.39 | 0.00 0.01 -0.06 | 0.08 0.00 | 2.36 2.37", "N4 | -0.05 0.79 -2.67 | 0.02 -0.01 0.00 | 0.01 0.00 | -2.42 -2.42", "Al3 | -0.02 -1.07 -2.83 | -0.04 -0.03 0.31 | 0.02 0.00 | 2.46 2.41", "N5 | -0.01 -1.00 -5.05 | 0.00 0.00 -0.10 | 0.00 0.00 | -2.51 -2.49", "Al4 | -1.67 -1.93 -4.71 | 0.04 0.02 0.00 | 0.00 0.00 | 2.48 2.49", "Al5 | 0.00 -0.98 -7.08 | 0.00 0.01 -0.02 | 0.00 0.00 | 2.48 2.48"]}, "curves_in_HSE06": {"columns": "x | Q in u½Å | the cell's energy in eV above its own minimum, of C_N–Zn_Al(+3) | of C_N–Zn_Al(+2). Brackets mark a point that the curve leaves out, as one charge's electrons are changing their state there or before it, and a dash one that wasn't obtained.", "points": ["-1.49 | -3.54 | 2.692 | 4.896", "-1.20 | -2.86 | 1.477 | 3.411", "-0.87 | -2.08 | 0.664 | 2.267", "-0.48 | -1.13 | 0.168 | 1.337", "0.00 | 0.00 | 0.000 | 0.617", "0.25 | 0.60 | 0.039 | 0.355", "0.50 | 1.19 | 0.152 | 0.163", "0.75 | 1.79 | 0.338 | 0.042", "1.00 | 2.38 | 0.601 | 0.000", "1.46 | 3.47 | 1.305 | 0.162", "1.87 | 4.46 | 2.219 | 0.626", "2.27 | 5.42 | 3.393 | 1.420", "2.68 | 6.39 | (4.815) | 2.617"]}, "host_crystal": {"primitive_cell_Å": ["3.1071 0.0000 0.0000", "-1.5536 2.6908 0.0000", "0.0000 0.0000 4.9789"], "supercell_matrix": [[-4, 0, 0], [1, -2, 2], [2, 5, 0]], "nearest_image_Å": 12.4, "means_over_directions_in_r²SCAN": {"optical_permittivity": 4.24, "static_permittivity": 8.23, "mean_longitudinal_optical_phonon_meV": 113}, "masses_of_one_band_and_valley_in_HSE06": {"electron": {"density_of_states": 0.3, "harmonic_mean": 0.3}, "hole": {"density_of_states": 1.6, "harmonic_mean": 0.64}}}, "notes_on_the_results": {"notes_with_values_in_HSE06_unless_they_name_another_method": ["In C_N–Zn_Al(+3), Zn has left its site.", "This C_N–Zn_Al(+2) lies 0.04 eV above the lowest that was found at that charge. The level between the two charges' lowest states is at 1.26 eV from the valence band's edge.", "In C_N–Zn_Al(+2), Zn has left its site.", "C_N–Zn_Al(+2) is never the lowest charge (a negative U), by at least 0.19 eV: +3 and 0 are equal at 1.08 eV from the valence band's edge."]}, "run_times": ["HSE06 relaxation and search for lower electronic states in our DFT code, 3 runs (160 atoms): 17 to 19 s each on one H100.", "HSE06 in our DFT code: both charges' relaxations, the points of both curves, and the searches for lower electronic states (160 atoms): 143 s on one H100.", "HSE06 relaxation of the perfect supercell, and band edges in the primitive cell, in our DFT code (160 atoms): 16 s on one H200.", "HSE06 electron–phonon couplings with the band edges in our DFT code (160 atoms): 81 s on one H100.", "DD-r²SCAN in our DFT code: both charges' relaxations, the points of both curves, and the searches for lower electronic states (160 atoms): 170 s on one H100.", "DD-r²SCAN relaxation of the perfect supercell, and band edges in the primitive cell, in our DFT code (160 atoms): 17 s on one H200.", "HISS in our DFT code: both charges' relaxations, the points of both curves, and the searches for lower electronic states (160 atoms): 179 s on one H100.", "HISS relaxation of the perfect supercell, and band edges in the primitive cell, in our DFT code (160 atoms): 34 s on one H200.", "r²SCAN in our DFT code: both charges' relaxations, the points of both curves, and the searches for lower electronic states (160 atoms): 461 s on 32 vCPUs (Intel Xeon 6975P-C).", "r²SCAN relaxation of the perfect supercell, and band edges in the primitive cell, in our DFT code (160 atoms): 12 s on one H200."]}